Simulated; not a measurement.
{"formula": "Y(SO4)(OH)", "space_group": "P2_1/c", "property": "electric field gradients and quadrupole couplings", "method": {"name": "r²SCAN", "program": "dft", "known_error": "In our tests on 74 crystals, 83 quadrupole couplings of various elements lay typically 10% from the measured ones, and within 25% four times in five, though small ones can be far off."}, "notes": ["The gradients are for atoms at rest. Vzz is the tensor's principal value of largest size. A coupling is the size of eQVzz/h, for the isotope's tabulated quadrupole moment Q (Stone, IAEA, INDC(NDS)-0833, 2021). A site's number counts its element's sites in the structure's order.", "Our tests had no ²H. Where water or a CH₃, NH₃ or NH₄ group turns, a measured coupling is an average, and can be far smaller.", "The remaining notes are on the crystal's structure and ground state.", "The gap in r²SCAN is typically 20 to 30% too narrow, by our tests."], "caution": "Some of these results are doubtful; see the notes after them.", "structure": {"cell": {"a": 7.966, "b": 10.943, "c": 10.993, "beta": 132.37}, "sites": [["Y", "4e", 0.2118, 0.0622, 0.3726], ["Y", "4e", 0.2787, 0.575, 0.5904], ["H", "4e", 0.0446, 0.1189, 0.8803], ["H", "4e", 0.4493, 0.5873, 0.1427], ["S", "4e", 0.1339, 0.1704, 0.6349], ["S", "4e", 0.4104, 0.6914, 0.3666], ["O", "4e", 0.0298, 0.5446, 0.6301], ["O", "4e", 0.0484, 0.5948, 0.902], ["O", "4e", 0.0977, 0.2004, 0.1576], ["O", "4e", 0.1243, 0.171, 0.4966], ["O", "4e", 0.2318, 0.6278, 0.3513], ["O", "4e", 0.3186, 0.7389, 0.2059], ["O", "4e", 0.3546, 0.1248, 0.7833], ["O", "4e", 0.4057, 0.1052, 0.072], ["O", "4e", 0.4857, 0.0124, 0.3572], ["O", "4e", 0.4956, 0.7059, 0.9815]], "relaxed_in": "r²SCAN", "starting_structure": "a measured one from the Crystallography Open Database"}, "values": {"sites": {"Y1": {"Vzz_1e21_V_per_m2": 8.95, "asymmetry": 0.84}, "Y2": {"Vzz_1e21_V_per_m2": 7.49, "asymmetry": 0.08}, "H1": {"Vzz_1e21_V_per_m2": 4.24, "asymmetry": 0.0, "isotope": "2H", "quadrupole_coupling_size_MHz": 0.293, "highest_NQR_line_MHz": 0.22}, "H2": {"Vzz_1e21_V_per_m2": 4.09, "asymmetry": 0.02, "isotope": "2H", "quadrupole_coupling_size_MHz": 0.282, "highest_NQR_line_MHz": 0.213}, "S1": {"Vzz_1e21_V_per_m2": 0.78, "asymmetry": 0.81, "isotope": "33S", "quadrupole_coupling_size_MHz": 1.3, "highest_NQR_line_MHz": 0.719}, "S2": {"Vzz_1e21_V_per_m2": -0.72, "asymmetry": 0.41, "isotope": "33S", "quadrupole_coupling_size_MHz": 1.21, "highest_NQR_line_MHz": 0.62}, "O1": {"Vzz_1e21_V_per_m2": 11.4, "asymmetry": 0.06, "Vzz_axis": "towards a neighbouring H", "isotope": "17O", "quadrupole_coupling_size_MHz": 7.05, "highest_NQR_line_MHz": 2.11}, "O2": {"Vzz_1e21_V_per_m2": 14.2, "asymmetry": 0.05, "Vzz_axis": "towards a neighbouring S", "isotope": "17O", "quadrupole_coupling_size_MHz": 8.77, "highest_NQR_line_MHz": 2.63}, "O3": {"Vzz_1e21_V_per_m2": 14.0, "asymmetry": 0.26, "Vzz_axis": "towards a neighbouring S", "isotope": "17O", "quadrupole_coupling_size_MHz": 8.67, "highest_NQR_line_MHz": 2.57}, "O4": {"Vzz_1e21_V_per_m2": 14.1, "asymmetry": 0.13, "Vzz_axis": "along c (towards a neighbouring S)", "isotope": "17O", "quadrupole_coupling_size_MHz": 8.7, "highest_NQR_line_MHz": 2.6}, "O5": {"Vzz_1e21_V_per_m2": 14.2, "asymmetry": 0.26, "Vzz_axis": "towards a neighbouring S", "isotope": "17O", "quadrupole_coupling_size_MHz": 8.76, "highest_NQR_line_MHz": 2.6}, "O6": {"Vzz_1e21_V_per_m2": 13.9, "asymmetry": 0.09, "Vzz_axis": "towards a neighbouring S", "isotope": "17O", "quadrupole_coupling_size_MHz": 8.62, "highest_NQR_line_MHz": 2.58}, "O7": {"Vzz_1e21_V_per_m2": 13.9, "asymmetry": 0.04, "Vzz_axis": "towards a neighbouring S", "isotope": "17O", "quadrupole_coupling_size_MHz": 8.6, "highest_NQR_line_MHz": 2.58}, "O8": {"Vzz_1e21_V_per_m2": 13.9, "asymmetry": 0.09, "Vzz_axis": "towards a neighbouring S", "isotope": "17O", "quadrupole_coupling_size_MHz": 8.63, "highest_NQR_line_MHz": 2.59}, "O9": {"Vzz_1e21_V_per_m2": 11.1, "asymmetry": 0.19, "Vzz_axis": "towards a neighbouring H", "isotope": "17O", "quadrupole_coupling_size_MHz": 6.85, "highest_NQR_line_MHz": 2.04}, "O10": {"Vzz_1e21_V_per_m2": 13.9, "asymmetry": 0.14, "Vzz_axis": "towards a neighbouring S", "isotope": "17O", "quadrupole_coupling_size_MHz": 8.6, "highest_NQR_line_MHz": 2.57}}}, "ground_state": {"method": "r²SCAN", "program": "dft", "energy_above_hull_meV_per_atom": 0, "magnetic_order": "none"}, "notes_on_the_results": {"notes": ["By Löwdin's projections, O2's p orbital along the axis of Vzz holds 1.45 electrons, and the two across it 1.79 each on average; O4's p orbital along the axis of Vzz holds 1.45 electrons, and the two across it 1.79 each on average; O5's p orbital along the axis of Vzz holds 1.44 electrons, and the two across it 1.79 each on average. These counts move charge from anions to cations, so they compare only between sites with like neighbours, and to about 0.03 electron. In our tests such counts followed large changes of a gradient, but not always those of about 10%.", "Where the asymmetry is near 1, Vzz's sign and axis say little."]}, "run_times": {"this_property": ["r²SCAN single point with electric field gradients (64 atoms, 60 k-points): 27 s on 16 vCPUs (AMD EPYC).", "r²SCAN single point (64 atoms, 60 k-points): 49 s on 16 vCPUs (AMD EPYC).", "Together these used 20 vCPU-minutes."]}}